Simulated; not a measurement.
{"formula": "LaZn13", "space_group": "Fm-3c", "property": "optical response and colour of a metal", "method": {"name": "r²SCAN", "program": "dft", "known_error": "In our tests on 21 metals, its reflectance near 633 nm missed the measured one by 4 percentage points in the median, but by 19 to 28 in copper, TiN and AuAl₂, and in an earlier test by 38 in VN."}, "notes": ["The spectrum is that of independent particles, without local fields or spin–orbit coupling. The free electrons' damping isn't calculated, but taken as 0.1 eV. The transitions between bands are smeared by 0.1 eV, and their lifetimes, which would smooth peaks and dips, are left out.", "A reflectance is a flat surface's at normal incidence, and the colour is that of its mirror reflection in daylight. They and ε are means over polarisations. The film is free-standing and has that mean ε, and the sunlight is AM1.5G. The sphere is far smaller than the wavelength, and a value for a range is a mean over photon energy.", "r²SCAN misplaces the f levels of La, so the transitions from or to them are unreliable.", "The lowest plasmon is taken as the first energy at which ε₁ rises through zero with an ε₂ under 2, or under 5 if that zero is sharp. The strongest peak of energy loss can lie far higher. Over 8 eV ε₁ often grazes zero, so the plasmon can be many eV wide, and another zero could have counted. Its energy hasn't been tested against measurement."], "values": {"unscreened_plasma_energy_of_free_electrons_eV": 4.34, "lowest_plasmon_eV": 12.48, "interband_onset_eV": null, "reflectance_percent": {"450 nm": 68, "550 nm": 67, "633 nm": 65, "650 nm": 64}, "permittivity_at_633_nm": {"ε1": -1.7, "ε2": 40}, "interband_ε2": {"0.5 eV": 47, "0.75 eV": 39, "1 eV": 35, "1.25 eV": 40, "1.5 eV": 40, "2 eV": 39, "3 eV": 19, "5 eV": 4.7}, "plasmonic_quality_−ε1/ε2_at_633_nm": 0.04, "colour_CIELAB": {"L*": 85, "a*": -1, "b*": -1, "C*": 2}, "sunlight_absorbed_by_an_opaque_piece_percent": 34, "daylight_through_a_10_nm_film_percent": 10, "absorption_of_a_small_sphere_in_water_um2_per_um3": {"400 to 700 nm": 8.8, "700 to 1350 nm": 3.5}, "mean_interband_ε2_from_800_to_2500_nm": 38}, "structure": {"cell": {"a": 12.05}, "sites": [["La", "8a", 0.25, 0.25, 0.25], ["Zn", "8b", 0, 0, 0], ["Zn", "96i", 0, 0.1206, 0.1785]], "relaxed_in": "r²SCAN", "starting_structure": "a calculated one from the Materials Project"}, "ground_state": {"method": "r²SCAN", "program": "dft", "energy_above_hull_meV_per_atom": 0, "magnetic_order": "none"}, "notes_on_the_results": {"notes": ["The mean ε₁ first rises through zero at 0.96 eV, but with an ε₂ of 37 that is too damped to count as a plasmon. The lowest zero that is sharp, or has little loss, is the plasmon at 12.48 eV.", "The mean ε₂ of the transitions between bands is already over 1 at 0.3 eV, the lowest energy that is looked at, so no onset is given. A clear window, in which it stays under 1 just above the plasmon, is looked for only where the plasmon lies under 5 eV.", "The absorption of a small sphere of it in water has no strong, clear peak between 0.5 and 5 eV, but rises to 59 μm² per μm³ by 5 eV. The sphere's plasmon needs ε₁ near −3.5 and a small ε₂."]}, "run_times": {"this_property": ["r²SCAN single point with independent-particle optics (28 atoms, 5×5×5 k-mesh, 155 empty bands): 15 min on 16 vCPUs (AMD EPYC)."]}}